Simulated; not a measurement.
{"formula": "ScMgSn2", "space_group": "I4/mmm", "property": "relaxed structure and formation energy", "method": {"name": "r²SCAN", "program": "dft", "known_error": "On alloys and other crystals with few anions or none in our tests, it missed measured formation enthalpies by 0.05 eV per atom and volumes by 1.5% on average. Its competing phases and elements may have used any of our builds. Put on one zero, their energies agreed within 0.13 meV per atom in nine of ten, but about one magnetic run in fifty ended in another state."}, "notes": ["A learned potential took the relaxation's first steps, and DFT finished it. No distortion of lower symmetry was looked for, except any that an order of spins or orbitals brings, so the crystal may be unstable against one.", "The values with spin–orbit coupling rest on a further run, with no atom moved. All the others leave it out.", "The hull is built from a list of measured and predicted phases of these elements, in the same method. Most of those were relaxed by a learned potential and then loosely by DFT, which in a few left the potential's cell as it was.", "In our tests the cohesive energies of 22 transition metals missed by 0.4 eV per atom on average, and a compound carries its elements' errors in proportion.", "The states at the Fermi level are averaged over about 0.1 eV.", "The formation energy is relative to hcp Sc (ferromagnetic in r²SCAN, unlike the real metal; the moments lower that metal by about 40 meV per Sc atom), hcp Mg and grey Sn.", "r²SCAN puts grey tin, the reference for Sn, about 0.1 eV per atom too far below white tin, the metal (against the real difference in Mehl et al., arXiv:2010.07168). So a metal's formation energy can be about 0.1 eV too high for each Sn atom, as our fit to measured intermetallics also finds, with a wide scatter. That changes its energy above the hull only where elemental Sn is a competing phase."], "values": {"formation_energy_eV_per_atom": -0.345, "energy_above_hull_meV_per_atom": 104, "cohesive_energy_eV_per_atom": 3.41, "band_gap_eV": 0.0, "states_at_fermi_level_per_eV_per_atom": 0.57, "unenhanced_sommerfeld_coefficient_mJ_per_K2_per_mol_of_atoms": 1.35, "density_g_per_cm3": 5.63, "volume_Å3_per_atom": 22.6, "magnetic_order": "none", "list_of_orders": [{"order": "parallel spins", "energy_meV_per_magnetic_atom": -1.3}, {"order": "no moments", "energy_meV_per_magnetic_atom": 0}], "formation_energy_with_spin_orbit_eV_per_atom": -0.344, "band_gap_with_spin_orbit_eV": 0.0, "states_at_fermi_level_with_spin_orbit_per_eV_per_atom": 0.58, "dimensions_of_bonding": 3, "is_polar": false, "nearest_neighbours_Å": {"Sc–Mg": 3.17, "Sn–Sn": 3.17}, "neighbours": {"Sc": "4 Mg at 3.17 Å and 8 Sn at 3.17 Å [cuboctahedron]", "Mg": "4 Sc at 3.17 Å and 8 Sn at 3.17 Å [cuboctahedron]", "Sn": "4 Sn at 3.17 Å, 4 Sc at 3.17 Å and 4 Mg at 3.17 Å"}, "lowest_mixture_of_other_formulas": [{"formula": "Mg2Sn", "space_group": "Fm-3m", "share_of_atoms": 0.375, "formation_energy_eV_per_atom": -0.26, "structure_is_from": "the Materials Project"}, {"formula": "ScSn2", "space_group": "I4_1/amd", "share_of_atoms": 0.375, "formation_energy_eV_per_atom": -0.473, "structure_is_from": "the Materials Project"}, {"formula": "ScSn", "space_group": "I4_1/amd", "share_of_atoms": 0.25, "formation_energy_eV_per_atom": -0.695, "structure_is_by_analogy": true}], "energy_above_that_mixture_meV_per_atom": 104}, "structure": {"cell": {"a": 4.486, "c": 8.986}, "sites": [["Sc", "2a", 0, 0, 0], ["Mg", "2b", 0, 0, 0.5], ["Sn", "4d", 0, 0.5, 0.25]], "relaxed_in": "r²SCAN", "before_relaxation": {"source": "a calculated one from the Alexandria database", "space_group": "I4/mmm", "cell": {"a": 4.502, "c": 9.054}, "sites": [["Sc", "2a", 0, 0, 0], ["Mg", "2b", 0, 0, 0.5], ["Sn", "4d", 0, 0.5, 0.25]]}}, "notes_on_the_results": {"notes": ["Another structure of this formula, one from Alexandria in space group P4/mmm, lies 41 meV per atom below the crystal. That structure has a formation energy of −0.386 eV per atom and 22.6 Å³ per atom, and is listed with 4 atoms in its primitive cell. On its own mesh of k-points, that structure's gap is zero in r²SCAN.", "This is the lowest state found from five collinear starts. The list's distances and energies, per Sc, are from rougher runs with fewer k-points, on the structure relaxed from parallel spins. With the two compared states relaxed and with the full k-points, none of them keeps its moments."]}, "run_times": {"relaxation_and_ground_state": ["The learned potential PET-MAD, first guess at the structure, which DFT may not use (4 atoms): 14 s on 4 vCPUs (Intel Xeon).", "r²SCAN single point, 9 runs: from 4 s (4 atoms, 432 k-points, light settings) to 13 s (8 atoms, 216 k-points, spin-polarised, light settings) on 4 vCPUs (Intel Xeon), summing to 76 s.", "r²SCAN single point (8 atoms, 256 k-points, spin-polarised, light settings): 6 s on 16 vCPUs (Intel Xeon).", "r²SCAN relaxation (4 atoms, 432 k-points, 5 steps): 12 s on 4 vCPUs (Intel Xeon).", "r²SCAN relaxation, 3 runs (4 atoms, 2,304 k-points, 5 steps): from 10 s to 18 s (spin-polarised) on 16 vCPUs (Intel Xeon), summing to 42 s.", "r²SCAN single point with band energies (4 atoms, 432 k-points, bands at 210 k-points): 10 s on 4 vCPUs (Intel Xeon).", "r²SCAN single point with density of states (4 atoms, 2,025 k-points): 18 s on 4 vCPUs (Intel Xeon).", "r²SCAN+SOC single point with density of states (4 atoms, 2,025 k-points): 19 s on 16 vCPUs (Intel Xeon).", "Together these used 27 vCPU-minutes."]}}